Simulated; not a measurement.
{"formula": "La2AgZn4In3", "space_group": "P-4m2", "property": "optical response and colour of a metal", "method": {"name": "r²SCAN", "program": "dft", "known_error": "In our tests on 21 metals, its reflectance near 633 nm missed the measured one by 4 percentage points in the median, but by 19 to 28 in copper, TiN and AuAl₂, and in an earlier test by 38 in VN."}, "notes": ["The spectrum is that of independent particles, without local fields or spin–orbit coupling. The free electrons' damping isn't calculated, but taken as 0.1 eV. The transitions between bands are smeared by 0.1 eV, and their lifetimes, which would smooth peaks and dips, are left out.", "A reflectance is a flat surface's at normal incidence, and the colour is that of its mirror reflection in daylight. They and ε are means over polarisations. The film is free-standing and has that mean ε, and the sunlight is AM1.5G. The sphere is far smaller than the wavelength, and a value for a range is a mean over photon energy. The dip is the lowest clear local minimum from 390 to 750 nm, and its place is only rough.", "r²SCAN misplaces the f levels of La, so the transitions from or to them are unreliable.", "The lowest plasmon is taken as the first energy at which ε₁ rises through zero with an ε₂ under 2, or under 5 if that zero is sharp. The strongest peak of energy loss can lie far higher. Over 8 eV ε₁ often grazes zero, so the plasmon can be many eV wide, and another zero could have counted. Its energy hasn't been tested against measurement."], "structure": {"cell": {"a": 4.504, "c": 11.033}, "sites": [["La", "2g", 0, 0.5, 0.253], ["Ag", "1a", 0, 0, 0], ["Zn", "1c", 0.5, 0.5, 0.5], ["Zn", "1d", 0, 0, 0.5], ["Zn", "2g", 0, 0.5, 0.8691], ["In", "1b", 0.5, 0.5, 0], ["In", "2g", 0, 0.5, 0.634]], "relaxed_in": "r²SCAN", "starting_structure": "a calculated one from the Alexandria database"}, "values": {"unscreened_plasma_energy_of_free_electrons_eV": 4.43, "least_unscreened_plasma_energy_over_polarisations_eV": 4.11, "polarisation_of_plasmon_and_onset": "across c", "lowest_plasmon_eV": 11.89, "interband_onset_eV": null, "reflectance_percent": {"450 nm": 50, "550 nm": 55, "633 nm": 57, "650 nm": 56}, "permittivity_at_633_nm": {"ε1": -2.5, "ε2": 22}, "dip_in_reflectance": {"wavelength_nm": 420, "reflectance_percent": 47}, "interband_ε2": {"0.5 eV": 70, "0.75 eV": 37, "1 eV": 25, "1.25 eV": 23, "1.5 eV": 21, "2 eV": 21, "3 eV": 13, "5 eV": 6.8}, "plasmonic_quality_−ε1/ε2_at_633_nm": 0.12, "colour_CIELAB": {"L*": 79, "a*": 0, "b*": 5, "C*": 5}, "sunlight_absorbed_by_an_opaque_piece_percent": 41, "daylight_through_a_10_nm_film_percent": 25, "width_of_hyperbolic_range_eV": 0.0, "absorption_of_a_small_sphere_in_water_um2_per_um3": {"400 to 700 nm": 17, "700 to 1350 nm": 6.0}, "mean_interband_ε2_from_800_to_2500_nm": 31}, "ground_state": {"method": "r²SCAN", "program": "dft", "energy_above_hull_meV_per_atom": 33, "magnetic_order": "none"}, "notes_on_the_results": {"notes": ["The free electrons' plasma energy is 4.43 eV (4.6 across c and 4.1 along c). The plasmon is given for light polarised across c, where the crystal conducts best. That polarisation's ε₁ first rises through zero at 1.23 eV, but with an ε₂ of 25 that is too damped to count as a plasmon. The lowest zero that is sharp, or has little loss, is the plasmon at 11.89 eV.", "For light polarised across c, the ε₂ of the transitions between bands is already over 1 at 0.3 eV, the lowest energy that is looked at, so no onset is given. A clear window, in which it stays under 1 just above the plasmon, is looked for only where the plasmon lies under 5 eV.", "At 633 nm, depending on the polarisation, it reflects 59% across c and 53% along c, a contrast of 6 points.", "The absorption of a small sphere of it in water has no strong, clear peak between 0.5 and 5 eV, but rises to 76 μm² per μm³ by 5 eV. The sphere's plasmon needs ε₁ near −3.5 and a small ε₂.", "From 1.54 eV to 1.85 eV, ε₁ is negative for one polarisation and positive for another, and that is the widest of several such stretches. But to count as hyperbolic it has to be larger in size than ε₂ in both, and no such range is 0.05 eV wide. Within that stretch it comes nearest at 1.68 eV, where ε is 1.9 + 23i across c and −4.7 + 16i along c."]}, "run_times": {"this_property": ["r²SCAN single point with independent-particle optics (10 atoms, 256 k-points, 128-point k-mesh for the optics, 154 bands, k·p interpolation between the k-points): 2.1 min on 4 vCPUs (AMD EPYC)."]}}